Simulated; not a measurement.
{"formula": "LiHgVO4", "space_group": "P-42_1m", "property": "relaxed structure and formation energy", "method": {"name": "r²SCAN+rVV10", "program": "dft", "known_error": "On layered crystals in our tests, it missed measured formation enthalpies by 0.08 eV per atom and volumes by 1.9% on average. Its competing phases and elements may have used any of our builds. Put on one zero, their energies agreed within 0.13 meV per atom in nine of ten, but about one magnetic run in fifty ended in another state."}, "notes": ["A learned potential took the relaxation's first steps, and DFT finished it. No distortion of lower symmetry was looked for, except any that an order of spins or orbitals brings, so the crystal may be unstable against one.", "The values with spin–orbit coupling rest on a further run, with no atom moved. All the others leave it out.", "The hull is built from a list of measured and predicted phases of these elements, in the same method. Most of those were relaxed by a learned potential and then loosely by DFT, which in a few left the potential's cell as it was.", "In our tests the cohesive energies of 22 transition metals missed by 0.4 eV per atom on average, and a compound carries its elements' errors in proportion.", "A label such as O1 counts that element's sites, in the structure's order.", "Our list of phases has no other structure of this formula, so none was compared.", "In a chromate or an alkali metal's vanadate, the gap in r²SCAN+rVV10 can be too wide, as four were by 15 to 23% in our tests."], "structure": {"cell": {"a": 4.748, "c": 8.396}, "sites": [["Li", "2a", 0, 0, 0], ["Hg", "2c", 0, 0.5, 0.3478], ["V", "2c", 0, 0.5, 0.7658], ["O", "4e", 0.2055, 0.7055, 0.882], ["O", "4e", 0.2979, 0.7979, 0.362]], "relaxed_in": "r²SCAN+rVV10", "before_relaxation": {"source": "a calculated one, made by putting other elements into a structure from the Materials Project or the Crystallography Open Database and relaxing it with the learned potential PET-OMat", "space_group": "P-42_1m", "cell": {"a": 4.844, "c": 8.759}, "sites": [["Li", "2a", 0, 0, 0], ["Hg", "2c", 0, 0.5, 0.342], ["V", "2c", 0, 0.5, 0.7673], ["O", "4e", 0.2034, 0.7034, 0.8828], ["O", "4e", 0.296, 0.796, 0.356]]}}, "values": {"formation_energy_eV_per_atom": -1.954, "energy_above_hull_meV_per_atom": 15, "cohesive_energy_eV_per_atom": 4.62, "band_gap_eV": 2.8, "gap_is_direct": false, "least_direct_gap_eV": 2.91, "density_g_per_cm3": 5.66, "volume_Å3_per_atom": 13.52, "magnetic_order": "none", "formation_energy_with_spin_orbit_eV_per_atom": -1.953, "band_gap_with_spin_orbit_eV": 2.76, "least_direct_gap_with_spin_orbit_eV": 2.85, "dimensions_of_bonding": 2, "is_polar": false, "nearest_neighbours_Å": {"V–O": 1.69, "Li–O": 1.97, "Hg–O": 2.0}, "neighbours": {"Li": "4 O at 1.97 Å [LiO₄ tetrahedron, angles 105 to 120°]", "Hg": "6 O (2 at 2.00, 2 at 2.76 and 2 at 2.79 Å, the nearest two 173° apart)", "V": "4 O (2 at 1.69 and 2 at 1.73 Å) [VO₄ tetrahedron, angles 103 to 111°]", "O1": "1 V at 1.69 Å, 2 Li at 1.97 Å and 1 Hg at 2.76 Å", "O2": "1 V at 1.73 Å and 2 Hg at 2.00 and 2.79 Å"}, "shortest_distances_of_other_pairs_Å": {"Li–V": 3.08, "Li–Li": 3.36, "Hg–V": 3.49, "Li–Hg": 3.76}, "lowest_mixture_of_other_formulas": [{"formula": "Hg2V2O7", "space_group": "Pnma", "share_of_atoms": 0.524, "formation_energy_eV_per_atom": -1.806, "structure_is_from": "the Materials Project"}, {"formula": "Li3VO4", "space_group": "Pmn2_1", "share_of_atoms": 0.381, "formation_energy_eV_per_atom": -2.575, "structure_is_from": "the Materials Project"}, {"formula": "HgO", "space_group": "Pnma", "share_of_atoms": 0.095, "formation_energy_eV_per_atom": -0.448, "structure_is_from": "the Materials Project"}], "energy_above_that_mixture_meV_per_atom": 15}, "notes_on_the_results": {"notes": ["Through its 4 O, Li shares corners with 4 Li (Li–O–Li 117°), 4 Hg and 4 V. Through its 6 O, Hg shares an edge with 1 V, and corners with 4 Li, 4 Hg (Hg–O–Hg 123°) and 4 V. Through its 4 O, V shares an edge with 1 Hg, and corners with 4 Li and 4 Hg.", "The strongest bonds, judged by their lengths, form layers, and the shortest contact between those is Hg–O at 2.79 Å.", "The formation energy is relative to bcc Li, solid Hg, bcc V and O₂ molecules.", "No moments survive from a start with parallel spins.", "The band gap is indirect, from a point near k = (0.37, 0, 0.5) to Z. The least direct gap lies at Γ. Here k is in the reciprocal axes of the conventional cell."]}, "run_times": {"relaxation_and_ground_state": ["r²SCAN+rVV10 single point, 2 runs (14 atoms): 11 s (36 k-points) and 31 s (75 k-points, spin-polarised) on 4 vCPUs (Intel Xeon).", "r²SCAN+rVV10 relaxation (14 atoms, 75 k-points, 10 steps): 36 s on 4 vCPUs (Intel Xeon).", "r²SCAN+rVV10 relaxation (14 atoms, 192 k-points, 2 steps): 9 s on 16 vCPUs (Intel Xeon).", "r²SCAN+rVV10 single point with band energies (14 atoms, 75 k-points, bands at 60 k-points): 16 s on 16 vCPUs (Intel Xeon).", "r²SCAN+rVV10 single point with band energies, 2 runs (14 atoms, 75 k-points): 11 s (bands at 10 k-points) and 26 s (bands at 28 k-points) on 4 vCPUs (Intel Xeon).", "r²SCAN+rVV10+SOC single point with band energies (14 atoms, 36 k-points, bands at 12 k-points): 14 s on 16 vCPUs (Intel Xeon).", "Together these used 18 vCPU-minutes."]}}